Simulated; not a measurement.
{"formula": "In3(PO4)2", "space_group": "I-43d", "property": "Pockels effect", "method": {"name": "r²SCAN perturbation theory for χ⁽²⁾, the Raman tensors, the Born charges and the vibrations at Γ, in a clamped cell at 0 K and at low optical frequency", "program": "The DFT code, with our own scripts for combining those by Veithen, Gonze and Ghosez's formula", "known_error": "The error of these figures isn't known, since our tests against measurement counted no such run."}, "notes": ["A direction in square brackets is a lattice vector's.", "The remaining notes are on the crystal's structure and ground state.", "The gap in r²SCAN is typically 20 to 30% too narrow, by our tests."], "caution": "Some of these results are doubtful; see the notes after them.", "structure": {"cell": {"a": 11.165}, "sites": [["In", "24d", 0.2558, 0, 0.25], ["P", "16c", 0.0452, 0.0452, 0.0452], ["O", "16c", 0.214, 0.214, 0.214], ["O", "48e", 0.0376, 0.3812, 0.1263]], "relaxed_in": "r²SCAN", "starting_structure": "a measured one from the Crystallography Open Database"}, "values": {"largest_r_pm_per_V": null, "largest_n3r_pm_per_V": null, "largest_n3r_over_the_permittivity_along_the_field_pm_per_V": null}, "ground_state": {"method": "r²SCAN", "program": "dft", "energy_above_hull_meV_per_atom": 0, "magnetic_order": "none"}, "notes_on_the_results": {"notes": ["This run failed a check, so its figures are only in these notes, as calculated, and aren't given as values. The polar vibrations' springs are so weak, above all that of the one at 38 cm⁻¹, that an error of 0.06 eV/Å² in the force constants could change the result by more than a quarter. That vibration's kinetic energy is 94% In.", "The electrons' response keeps r²SCAN's own gap, which is about 3.8 eV on its k-mesh, though a mesh can miss the band edges. The cell is clamped, as above its acoustic resonances, so the part that a piezoelectric strain adds is left out.", "r in pm/V, with its electrons' and its ions' parts in brackets, and x, y and z along a, b and c: r₄₁ = −0.54 (+0.60, −1.15), and symmetry gives the rest.", "The largest coefficient for any polarisation of the light and direction of the field is 0.63 pm/V, for light polarised along [111] and a field along [111]. The clamped permittivity along that field is 23.6.", "Of that coefficient, taken as positive, the electrons give −0.70 pm/V and the ions +1.32. The ions' largest parts come from the vibrations at 38 cm⁻¹ (+3.06 pm/V, with its kinetic energy 94% on In), 60 cm⁻¹ (−0.98 pm/V, with 58% on In and 34% on O) and 131 cm⁻¹ (−0.64 pm/V, with 56% on O, 31% on In and 13% on P). An assumed error of 0.06 eV/Å² in the force constants could change the largest r by about 0.59 pm/V.", "The electrons' refractive index n at low frequency is 1.931. A field E changes the refractive index n by −n³rE/2.", "The product n³r reaches 4.52 pm/V, for about the same light and field as r.", "The ratio of n³r to the clamped permittivity along the field reaches 0.19 pm/V, for about the same light and field as r."]}, "run_times": {"this_property": ["r²SCAN DFPT Raman tensors and χ⁽²⁾ with their ground state (52 atoms, 2×2×2 k-mesh, further k-points of its own for the field's response): 2.8 min on 16 vCPUs (Intel Xeon).", "r²SCAN DFPT Γ-point phonons, permittivity and Born charges with their ground state (52 atoms, 3×3×3 k-mesh, further k-points of its own for the field's response): 2.8 min on 16 vCPUs (AMD EPYC).", "Together these used 89 vCPU-minutes."]}}